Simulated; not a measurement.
{"formula": "BaCuSF", "space_group": "P4/nmm", "property": "point defect", "of": {"defect": "Mg on Cu's site"}, "method": {"name": "r²SCAN supercell at one k-point, searched from several starting structures in PBEsol, corrected for its size, and set against HSE06's band edges", "program": "VASP 6.6.1, with our DFT code for the band edges and the permittivity, and pydefect 0.10.1 for the correction", "known_error": "Twenty donors' levels were 0.15 eV from measured ones on average, but the seven deeper than 0.1 eV were 0.4 off and the worst 1.4; formation energies were 0.5 eV off for Schottky and Frenkel pairs, nearly all in halides, and a like calculation of neutral oxygen vacancies was 0.8 eV off."}, "notes": ["Charges from +1 to −1 were calculated, in a supercell of 64 atoms whose images lie 11.6 Å apart. There, at one mean-value k-point, away from Γ, VASP relaxed eleven defect structures with PBEsol, and then, with r²SCAN, the best at each charge that the defect held. A relaxation stops, often at its first step in the second functional, once it is predicted to gain under 4 meV more in the first or 8 meV in the second, and that gain is counted. One that runs out of steps may have up to 50 meV left. The size correction (after Kumagai and Oba) uses a static permittivity of 12.2 to 14.0 by axis.", "F₂ is taken as no richer than at 1000 K and 1 bar, and all else is at 0 K.", "This Mg has its usual valence at a charge of +1, so at −1 the last electrons may be trapped on the host's atoms beside it, or lie in its own 3s shell. Only the nearest neighbours are listed, so longer bonds may be left out. HSE06 often makes so wide a gap too narrow, by a few tenths of an eV or, in the widest, by over 2 eV, so levels may lie further from one edge or both than is given, and one just inside the true gap may be missed. The edges' error also passes into the formation energies of charged states, and of those with a shallow or localised carrier.", "The remaining notes are on the crystal's structure and ground state.", "r²SCAN puts Cu's and Ag's filled d levels too high, so such a compound's gap is typically 0.6 to 1.1 eV too narrow, and can close."], "caution": "Some of these results are doubtful; see the notes after them.", "values": {"host_band_gap_eV": 2.76, "stable_charges": [1, -1], "transition_levels": [{"charges": "+1/-1", "above_valence_band_eV": 2.54, "below_conduction_band_eV": 0.22}], "formation_energy_with_fermi_level_at_valence_band_top_eV": {"+1": 0.47, "-1": 5.55}, "formation_energy_with_fermi_level_in_mid_gap_eV": 1.85, "growth_for_these_energies": {"favours_the_defect": "most", "chemical_potentials_from_elements_at_0_K_eV": {"Mg": -2.99, "Cu": 0.0}, "in_equilibrium_with": ["elemental Cu", "solid BaCu₂S₂ from our own calculations", "solid BaS from the Materials Project", "solid Ba₂Mg₃F₁₀ from the Materials Project"]}}, "structure": {"origin_choice": 2, "cell": {"a": 4.092, "c": 9.071}, "sites": [["Ba", "2c", 0.25, 0.25, 0.3209], ["Cu", "2a", 0.75, 0.25, 0], ["S", "2c", 0.25, 0.25, 0.8568], ["F", "2b", 0.75, 0.25, 0.5]], "relaxed_in": "r²SCAN", "starting_structure": "a calculated one from the Materials Project"}, "ground_state": {"method": "r²SCAN", "program": "our DFT code", "energy_above_hull_meV_per_atom": 0, "magnetic_order": "none"}, "notes_on_the_results": {"notes": ["Aligned by the mean electrostatic potential, HSE06's valence-band top lies 0.70 eV below r²SCAN's, and its conduction-band bottom 0.18 eV above r²SCAN's, whose gap is 1.87 eV with the supercell's settings. Unless it is said below, a deep level stays put while those edges move, so its depth changes by that edge's shift.", "The level (+1/−1) takes more than one electron at once (negative U), and there the charge 0 lies 0.14 eV higher with its electron self-trapped (and its self-interaction taken out).", "At a charge of +1, it has 4 S at 2.42 Å and 4 Cu at 2.99 Å, where Cu had 4 S at 2.42 Å and 4 Cu at 2.89 Å. At a charge of −1, it has 4 S at 2.52 to 2.67 Å and 3 Cu at 2.62 to 2.93 Å, where Cu had 4 S at 2.42 Å and 4 Cu at 2.89 Å (of which 2 Cu are now 3.16 to 3.37 Å away), and lies 0.5 Å off the site, and one Cu atom has moved 1.1 Å towards the defect's site.", "At a charge of −1 the extra electrons spread widely from each of the search's usual starting structures that settled in PBEsol, whose conduction band lies too low. So four distorted starting structures were relaxed again at a k-point where that band lies 0.44 eV higher. The lowest structure that kept those electrons localised was relaxed in r²SCAN at the usual k-point, and kept them there too.", "These further numbers aren't settled. The distortion that traps the electron costs 1.08 eV, so that its light would peak at 1.60 eV.", "With the Fermi level at the valence-band top, the formation energy is 3.15 eV at a charge of 0. By these runs that charge is never stable."]}, "run_times": {"this_property": ["Our DFT code, r²SCAN single point (8 atoms, 64 k-points): 16 s on 4 vCPUs (AMD EPYC 7R43).", "Our DFT code, HSE06 single point (8 atoms, 64 k-points): 10 s on 16 vCPUs (AMD EPYC).", "Our DFT code, r²SCAN single point with band energies (8 atoms, 128 k-points, bands at 4 k-points): 4 s on 4 vCPUs (AMD EPYC 9R45).", "Our DFT code, r²SCAN DFPT Γ-point phonons, permittivity and Born charges with their ground state (8 atoms, 100 k-points, further k-points of its own for the field's response): 63 s on 4 vCPUs (Intel Xeon 6975P-C).", "pydefect, finite-size charge corrections, 14 runs: 2 to 3 s each on 4 vCPUs (AMD EPYC), summing to 38 s.", "Its runs, timed or not, include those on the perfect crystal, and any on an element, but not those behind its hull of competing phases."]}}